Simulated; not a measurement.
{"property": "hyperfine couplings of a paramagnetic defect, as ESR and ENDOR would see them", "host": "β-Ga₂O₃", "formula": "Ga2O3", "defect": "Li on a site of Ga next to Li on a site of Ga", "symbol": "Li_Ga–Li_Ga", "charge": -1, "spin_S": "1/2", "lies_on": "site 1 of Ga's 2 kinds (4 O at a mean 1.84 Å in the crystal) and site 1 of Ga's 2 kinds (4 O at a mean 1.84 Å in the crystal)", "method": "Every coupling is calculated by DFT, and not measured, in the plane-wave PAW program VASP 6.6.1 (a patched build), with the tensors as in Szász, Hornos, Marsman and Gali (Phys. Rev. B 88, 075202). Each is under its method's name: the screened hybrid HSE06; DD-PBE0, an unscreened hybrid with a share of 1/ε∞ = 0.265 of exact exchange (with ε∞ from r²SCAN in our DFT code); the meta-GGA r²SCAN; or the GGA PBEsol. With less exact exchange a trapped carrier tends to spread further. The cell has 170 sites, on r²SCAN's lattice from our DFT code, with the Γ point alone, a cutoff of 435 eV and the PAW files Ga_d_GW, Li_sv_GW and O. The starting structure and the spin came from an earlier search over sites, shapes and spins, in r²SCAN and HSE06 in our DFT code. HSE06 relaxed it at that spin, aiming at forces under 0.05 eV/Å. Each method was then made self-consistent at that one structure and spin, from HSE06's orbitals. The contact term includes VASP's perturbative term for the core's polarisation at O, which VASP finds with a GGA's potential in every method. It leaves out the frozen core's polarisation at Ga. The calculation is scalar-relativistic, with no spin–orbit coupling, and so has no g shift and no orbital term. It has no vibrations either. Nuclear spins, moments and abundances are from EasySpin's table, after Stone (IAEA INDC(NDS)-0658 and 0650).", "lab_check": "For nuclei other than transition-metal guests' own, the method passed its check against 73 measured couplings of 45 centres: HSE06's median error in a coupling's size was 7%, with 65 within 30%. DD-PBE0's was 7%, r²SCAN's 10% and PBEsol's 19%. HSE06's median error in 16 measured quadrupole couplings' sizes was 8%, and 58 of 71 centres had the point group of their source's model. Signs weren't checked, and many of the measured values were read from abstracts or from others' tables. Another 8 measured centres have no finished calculation.", "known_error": "In tests in HSE06 on a few centres, the largest coupling of the atom with the most spin changed by up to 7% in a cell twice as large (5 centres, in SiC, AlN, Si₃N₄ and HfO₂), by up to 3% with a higher cutoff and finer grids (9 centres), and by under 1% when relaxed further (10). In the first two of those tests, weaker couplings changed by up to 11% and 6%. All of those were at the Γ point. For five more centres in smaller cells of InGaZnO₄, In₂O₃ and ZnO, three of them at a mean-value point, the higher cutoff and finer grids changed none by over 4%. In narrower gaps the spin reaches further, and the errors are larger: for Se⁺ in Si, in PBEsol, 512 sites on a mesh changed the nearest Si's coupling by about 20%, and a weaker one by over a factor of two. Each PAW file was tested on a few small radicals or free ions, against all-electron X2C in PySCF in the same functional, with the coupling's operator by our own code. Each isotope below has VASP's error in a for the worst test with s-like spin, and for the worst with pure p or d spin, whose a comes from polarisation alone, where there was such a test. Those errors are percentages of the all-electron HSE06 value, and a positive one lies on the side away from zero. With p or d spin, much of r²SCAN's and PBEsol's difference from HSE06 in a is this error in the core's treatment, so b and the atoms' spins compare the functionals more fairly. The field gradients weren't tested in that way. Quadrupole couplings of B, Zn, Ga, Ge and In may be somewhat off. Searching 61 defects again, with three times the random moves, found a lower state at 7 of their 183 stable charges (4%).", "definitions": "Couplings are for H = S·A·I, with the state's whole spin S, and include the sign of the isotope's magnetic moment. The isotropic part a is the contact term. The axial part b is half of the dipolar principal value of largest size, so an axial tensor has a + 2b along its axis and a − b across it. At g = 2, 28.0 MHz splits a line by 1 mT. Vzz is the electric field gradient's principal value of largest size, and η is |Vxx − Vyy|/|Vzz|. In the methods other than HSE06, b and Vzz are from the principal values whose axes lie nearest to HSE06's. An atom's spin is the net spin, in electrons, of all the space that is nearer to it than to any other atom, so a vacancy's is shared among its neighbours. The parts by angular momentum are those within its PAW sphere, which misses much of a diffuse orbital and can take in some of a neighbour's. Places are in Å from the defect's middle. They and the axes are in the Cartesian frame of the primitive cell below. A small v is a vacancy.", "notes": ["The quadrupole coupling of Li may be somewhat too large. "], "structure_in_HSE06": {"in_words": "One Li lies on a 4-fold site of Ga, with 4 O at 1.87 to 2.10 Å. One Li lies on a 4-fold site of Ga, with 4 O at 1.87 to 2.10 Å. Those two atoms are 3.55 Å apart. Of the host's other atoms, these have drawn together: O–O from 2.81 to 1.46 Å.", "atoms_as_element_x_y_z_spin": ["Li -0.79 0.00 -1.59 0.00", "Li 0.79 0.00 1.59 0.00", "O -1.11 -0.04 -3.43 0.00", "O -2.17 -0.06 -0.32 0.00", "O 1.11 -0.04 3.43 0.00", "O 2.17 -0.06 0.32 0.00", "O 0.26 1.51 -1.09 0.49", "O -0.27 1.51 1.08 0.49", "O -0.16 -1.65 0.71 0.00", "O 0.17 -1.65 -0.71 0.00"]}, "spin_on_all_atoms_by_element": {"HSE06": {"Ga": -0.02, "Li": 0.0, "O": 1.02}, "DD-PBE0": {"Ga": -0.02, "Li": 0.0, "O": 1.02}, "r²SCAN": {"Ga": -0.02, "Li": -0.01, "O": 1.02}, "PBEsol": {"Ga": -0.01, "Li": 0.0, "O": 1.01}}, "isotopes": {"⁷Li": {"I": "3/2", "γ/2π_MHz/T": 16.548, "Q_barn": -0.04, "natural_abundance_percent": 92.41, "tests_on_radicals": {"with s-like spin": {"all_electron_a_in_HSE06_MHz": 385, "VASP's_error_percent": {"HSE06": -5, "r²SCAN": -7, "PBEsol": -4}}}}, "¹⁷O": {"I": "5/2", "γ/2π_MHz/T": -5.774, "Q_barn": -0.0256, "natural_abundance_percent": 0.038, "tests_on_radicals": {"with s-like spin": {"all_electron_a_in_HSE06_MHz": -275, "VASP's_error_percent": {"HSE06": 3, "r²SCAN": 15, "PBEsol": 6}}, "with pure p spin": {"all_electron_a_in_HSE06_MHz": -58.8, "VASP's_error_percent": {"HSE06": 5, "r²SCAN": 69, "PBEsol": 19}}, "VASP's_error_in_b_in_HSE06_percent": 2}}, "⁶⁹Ga": {"I": "3/2", "γ/2π_MHz/T": 10.248, "Q_barn": 0.171, "natural_abundance_percent": 60.108, "tests_on_radicals": {"with s-like spin": {"all_electron_a_in_HSE06_MHz": 1783, "VASP's_error_percent": {"HSE06": -1, "r²SCAN": -3, "PBEsol": 0}}, "with pure p spin": {"all_electron_a_in_HSE06_MHz": -310, "VASP's_error_percent": {"HSE06": 22, "r²SCAN": 31, "PBEsol": 5}}, "VASP's_error_in_b_in_HSE06_percent": -2}}}, "about_the_shells": "No symmetry was imposed on the runs. The approximate point group has those of the crystal's operations that keep the nearby atoms within 0.07 Å (0.2 Å in a flexible network, if its bonds match), and the main spins and their couplings within 15%, in HSE06 or on a mesh if one was run. Spins and tensors are averaged over it, since the supercell and its k-point often have less symmetry than the defect. Where they split like nuclei by more than that, the group found is too low. A shell is the nuclei of one element that lie about as far from the defect's middle and whose principal values match within about 5% of the largest, by symmetry or by chance. Its values are their mean, and its place, neighbours and axis are those of one of them. Only the defect's own atoms, those with the most spin and the most strongly coupled are given, and none that lies nearly as close to the defect's image in the next cell. The values are for one frozen structure, whose spin can be gathered on fewer atoms than ESR finds. A real centre that hops or tunnels between like distortions shows their average, and one on another of the host's sites may differ.", "approximate_point_group": "C2", "shells": [{"nucleus": "⁷Li", "count": 2, "role": "the defect's own", "place_Å": "-0.79 0.00 -1.59", "from_the_nearest_atom_with_the_most_spin_Å": 1.91, "neighbours": "4 O at 1.87 to 2.10 Å", "spin_on_each_atom": {"HSE06": -0.002, "DD-PBE0": -0.002, "r²SCAN": -0.002, "PBEsol": -0.001}, "spin_in_its_sphere_in_HSE06": {"p": -0.001}, "isotropic_a_MHz": {"HSE06": -2.25, "DD-PBE0": -2.27, "PBEsol": -2.0}, "axial_b_MHz": {"HSE06": 1.98, "DD-PBE0": 1.98, "r²SCAN": 1.91, "PBEsol": 1.82}, "principal_values_in_HSE06_MHz": [-4.75, -3.7, 1.71], "axis_of_b_in_HSE06": "0.52 0.78 0.35", "quadrupole_coupling_eQVzz/h_MHz": {"HSE06": -0.24, "DD-PBE0": -0.24, "r²SCAN": -0.25, "PBEsol": -0.23}, "η_in_HSE06": 0.92}, {"nucleus": "¹⁷O", "count": 2, "role": "the one with the most spin in HSE06", "place_Å": "0.26 1.51 -1.09", "neighbours": "2 Ga at 1.84 to 1.94 Å and 1 Li at 1.91 Å", "spin_on_each_atom": {"HSE06": 0.491, "DD-PBE0": 0.493, "r²SCAN": 0.478, "PBEsol": 0.454}, "spin_in_its_sphere_in_HSE06": {"s": 0.014, "p": 0.415}, "isotropic_a_MHz": {"HSE06": -90.5, "DD-PBE0": -91.7, "r²SCAN": -108, "PBEsol": -62.9}, "core's_part_of_a_in_HSE06_MHz": 67.9, "axial_b_MHz": {"HSE06": -79.5, "DD-PBE0": -79.9, "r²SCAN": -77.0, "PBEsol": -71.0}, "principal_values_in_HSE06_MHz": [-250, -11.7, -10.4], "axis_of_b_in_HSE06": "-0.24 0.05 0.97", "quadrupole_coupling_eQVzz/h_MHz": {"HSE06": 6.17, "DD-PBE0": 6.2, "r²SCAN": 5.96, "PBEsol": 5.63}, "η_in_HSE06": 0.78}, {"nucleus": "⁶⁹Ga", "count": 2, "place_Å": "0.69 2.98 1.62", "from_the_nearest_atom_with_the_most_spin_Å": 1.84, "neighbours": "4 O at 1.83 to 1.86 Å", "spin_on_each_atom": {"HSE06": -0.004, "DD-PBE0": -0.004, "r²SCAN": -0.004, "PBEsol": -0.001}, "spin_in_its_sphere_in_HSE06": {"s": -0.004, "p": -0.005, "d": 0.004}, "isotropic_a_MHz": {"HSE06": -66.0, "DD-PBE0": -66.0, "r²SCAN": -70.9, "PBEsol": -59.7}, "axial_b_MHz": {"HSE06": 1.24, "DD-PBE0": 1.24, "r²SCAN": 1.41, "PBEsol": 1.46}, "principal_values_in_HSE06_MHz": [-67.8, -66.8, -63.6], "axis_of_b_in_HSE06": "-0.51 -0.26 0.82", "quadrupole_coupling_eQVzz/h_MHz": {"HSE06": -15.0, "DD-PBE0": -15.1, "r²SCAN": -14.3, "PBEsol": -14.0}, "η_in_HSE06": 0.56}, {"nucleus": "⁶⁹Ga", "count": 2, "place_Å": "2.20 1.44 -0.97", "from_the_nearest_atom_with_the_most_spin_Å": 1.94, "neighbours": "6 O at 1.94 to 2.10 Å", "spin_on_each_atom": {"HSE06": -0.003, "DD-PBE0": -0.003, "r²SCAN": -0.004, "PBEsol": -0.002}, "spin_in_its_sphere_in_HSE06": {"s": -0.003, "p": -0.004, "d": 0.001}, "isotropic_a_MHz": {"HSE06": -48.5, "DD-PBE0": -48.4, "r²SCAN": -51.6, "PBEsol": -44.4}, "axial_b_MHz": {"HSE06": 0.49, "DD-PBE0": 0.5, "r²SCAN": 0.54, "PBEsol": 0.64}, "principal_values_in_HSE06_MHz": [-49.4, -48.6, -47.5], "quadrupole_coupling_eQVzz/h_MHz": {"HSE06": 13.7, "DD-PBE0": 13.8, "r²SCAN": 13.6, "PBEsol": 13.6}, "η_in_HSE06": 0.66}, {"nucleus": "⁶⁹Ga", "count": 2, "place_Å": "3.93 3.01 1.05", "from_the_nearest_atom_with_the_most_spin_Å": 4.46, "neighbours": "6 O at 1.92 to 2.11 Å", "spin_on_each_atom": {"HSE06": 0.0, "DD-PBE0": 0.0, "r²SCAN": 0.0, "PBEsol": 0.0}, "isotropic_a_MHz": {"HSE06": -1.93, "DD-PBE0": -1.93, "r²SCAN": -2.07, "PBEsol": -1.92}, "axial_b_MHz": {"HSE06": 0.15, "DD-PBE0": 0.15, "r²SCAN": 0.15, "PBEsol": 0.15}, "principal_values_in_HSE06_MHz": [-2.17, -2.0, -1.63], "axis_of_b_in_HSE06": "0.82 0.55 0.13", "quadrupole_coupling_eQVzz/h_MHz": {"HSE06": 13.4, "DD-PBE0": 13.4, "r²SCAN": 13.0, "PBEsol": 12.9}, "η_in_HSE06": 0.52}], "agreement_between_methods": {"about": "Each is against HSE06. The overlap is 1 − Σ|s − s′|/Σ(|s| + |s′|) over all atoms, and is 1 where their spins are the same. The counts and the mean are over the shells above that have a principal value of 5 MHz or more in HSE06, and the mean is of the changes' sizes, in the principal value whose axis lies nearest to that of HSE06's largest. DD-PBE0 has nearly HSE06's share of exact exchange in this host, so their agreement is little test.", "DD-PBE0": {"overlap_of_the_atoms'_spins": 1.0, "shells_with_the_same_sign_of_a": "3 of 3", "same_strongest_shell": true, "mean_change_in_the_largest_principal_value_percent": 0}, "r²SCAN": {"overlap_of_the_atoms'_spins": 0.97, "shells_with_the_same_sign_of_a": "3 of 3", "same_strongest_shell": true, "mean_change_in_the_largest_principal_value_percent": 6}, "PBEsol": {"overlap_of_the_atoms'_spins": 0.93, "shells_with_the_same_sign_of_a": "3 of 3", "same_strongest_shell": true, "mean_change_in_the_largest_principal_value_percent": 11}}, "host_crystal": {"space_group": "C2/m", "primitive_cell_Å": ["0.0000 3.0398 0.0000", "-1.3888 0.0000 5.6410", "6.1283 -1.5199 0.0022"], "supercell_matrix": [[-2, -2, -1], [-4, 1, 0], [1, -1, -2]], "nearest_image_Å": 12.6}, "run_times": ["a rough start in PBEsol or PBEsol+U, an HSE06 relaxation, and the couplings in HSE06 and then in the three other methods, in VASP (170 atoms): 11,230 s on 32 vCPUs (AMD EPYC)."]}